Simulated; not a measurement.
{"formula": "NaTm(SO4)2", "space_group": "P2_1/m", "property": "infrared spectrum", "method": {"name": "r²SCAN, from the harmonic vibrations at Γ and the Born charges", "program": "our DFT code", "known_error": "In our tests of r²SCAN on 200 measured infrared and Raman lines of 41 crystals, half of the frequencies were within 1.6% and nine in ten within 7%, soft ones worst, but no intensity was compared with a measurement; none of those tests used our PAW files with 4f in the core."}, "notes": ["By symmetry, the optical modes are 22Ag + 14Bg, seen in Raman spectra alone; and 13Au + 20Bu, seen in infrared spectra alone.", "Only a few kinds of bond are examined in naming a mode's motion, so it may also stretch others.", "The lines are at their harmonic, transverse frequencies. Stability away from Γ wasn't calculated. Intensities are areas, averaged over directions and for a mole of the formula as it's written. A relative one has the largest as 100, and is null where symmetry forbids the line. Brackets give the direction of the field that is absorbed. Only the main shares of the kinetic energy are given.", "The remaining notes are on the crystal's structure and ground state.", "Tm is calculated as trivalent, with its 4f electrons held in the core, so their moment and levels are left out. Its PAW file is pslibrary's, regenerated with an added f projector that was set by agreement with VASP.", "Tm's empty 4f level may really lie below the conduction band, and narrow the gap.", "The gap in r²SCAN is usually too narrow, unless a real 4f level lies inside it."], "caution": "Some of these results are doubtful; see the notes after them.", "structure": {"cell": {"a": 4.629, "b": 6.806, "c": 9.547, "beta": 97.4}, "sites": [["Na", "2e", 0.1234, 0.25, 0.3499], ["Tm", "2e", 0.1455, 0.25, 0.8215], ["S", "2e", 0.6367, 0.25, 0.0719], ["S", "2e", 0.6604, 0.25, 0.5938], ["O", "2e", 0.3153, 0.25, 0.0606], ["O", "2e", 0.3544, 0.25, 0.625], ["O", "2e", 0.6632, 0.25, 0.4423], ["O", "2e", 0.7056, 0.25, 0.9228], ["O", "4f", 0.1823, 0.5787, 0.3349], ["O", "4f", 0.24, 0.5749, 0.8527]], "relaxed_in": "r²SCAN", "starting_structure": "a calculated one from the Materials Project"}, "values": {"infrared_active_lines": 33, "strongest_line_cm-1": 1092, "its_intensity_km_per_mol": 1483, "total_intensity_km_per_mol": 7124, "highest_polar_longitudinal_frequency_cm-1": 1315, "lines": [{"frequency_cm-1": 55, "symmetry": "Ag", "relative_intensity": null, "raman_active": true, "kinetic_energy": "Tm 48%, O 29%"}, {"frequency_cm-1": 71, "symmetry": "Bg", "relative_intensity": null, "raman_active": true, "kinetic_energy": "O 56%, Tm 42%"}, {"frequency_cm-1": 85, "symmetry": "Bg", "relative_intensity": null, "raman_active": true, "kinetic_energy": "O 45%, Tm 28%, S 20%"}, {"frequency_cm-1": 85, "symmetry": "Au (∥ b)", "relative_intensity": 0, "raman_active": false, "kinetic_energy": "O 59%, S 22%", "motion": "shifts SO₄ groups"}, {"frequency_cm-1": 93, "symmetry": "Ag", "relative_intensity": null, "raman_active": true, "kinetic_energy": "Tm 59%, O 19%"}, {"frequency_cm-1": 107, "symmetry": "Bu (⊥ b)", "relative_intensity": 6, "raman_active": false, "kinetic_energy": "Na 76%, O 16%"}, {"frequency_cm-1": 115, "symmetry": "Ag", "relative_intensity": null, "raman_active": true, "kinetic_energy": "Na 64%, O 26%"}, {"frequency_cm-1": 128, "symmetry": "Bu (⊥ b)", "relative_intensity": 5, "raman_active": false, "kinetic_energy": "Na 57%, O 30%"}, {"frequency_cm-1": 128, "symmetry": "Ag", "relative_intensity": null, "raman_active": true, "kinetic_energy": "Na 39%, O 33%, Tm 22%"}, {"frequency_cm-1": 130, "symmetry": "Ag", "relative_intensity": null, "raman_active": true, "kinetic_energy": "Na 46%, O 43%"}, {"frequency_cm-1": 131, "symmetry": "Au (∥ b)", "relative_intensity": 0, "raman_active": false, "kinetic_energy": "O 92%", "motion": "turns SO₄ groups"}, {"frequency_cm-1": 131, "symmetry": "Bu (⊥ b)", "relative_intensity": 2, "raman_active": false, "kinetic_energy": "Na 34%, Tm 33%, O 23%"}, {"frequency_cm-1": 148, "symmetry": "Bg", "relative_intensity": null, "raman_active": true, "kinetic_energy": "O 89%", "motion": "turns SO₄ groups"}, {"frequency_cm-1": 150, "symmetry": "Ag", "relative_intensity": null, "raman_active": true, "kinetic_energy": "O 55%, S 20%", "motion": "shifts SO₄ groups"}, {"frequency_cm-1": 156, "symmetry": "Bg", "relative_intensity": null, "raman_active": true, "kinetic_energy": "O 62%, S 21%"}, {"frequency_cm-1": 158, "symmetry": "Bu (⊥ b)", "relative_intensity": 6, "raman_active": false, "kinetic_energy": "O 67%, Tm 18%"}, {"frequency_cm-1": 169, "symmetry": "Ag", "relative_intensity": null, "raman_active": true, "kinetic_energy": "O 73%, S 17%"}, {"frequency_cm-1": 171, "symmetry": "Au (∥ b)", "relative_intensity": 1, "raman_active": false, "kinetic_energy": "O 90%", "motion": "turns SO₄ groups"}, {"frequency_cm-1": 173, "symmetry": "Bg", "relative_intensity": null, "raman_active": true, "kinetic_energy": "O 98%", "motion": "turns SO₄ groups"}, {"frequency_cm-1": 183, "symmetry": "Bu (⊥ b)", "relative_intensity": 5, "raman_active": false, "kinetic_energy": "O 68%, Tm 18%"}, {"frequency_cm-1": 186, "symmetry": "Au (∥ b)", "relative_intensity": 12, "raman_active": false, "kinetic_energy": "O 59%, Tm 20%"}, {"frequency_cm-1": 209, "symmetry": "Bu (⊥ b)", "relative_intensity": 12, "raman_active": false, "kinetic_energy": "O 62%"}, {"frequency_cm-1": 209, "symmetry": "Bg", "relative_intensity": null, "raman_active": true, "kinetic_energy": "O 65%, Na 33%", "motion": "turns SO₄ groups"}, {"frequency_cm-1": 214, "symmetry": "Ag", "relative_intensity": null, "raman_active": true, "kinetic_energy": "O 68%, S 15%"}, {"frequency_cm-1": 224, "symmetry": "Au (∥ b)", "relative_intensity": 3, "raman_active": false, "kinetic_energy": "O 86%", "motion": "turns SO₄ groups"}, {"frequency_cm-1": 228, "symmetry": "Au (∥ b)", "relative_intensity": 0, "raman_active": false, "kinetic_energy": "O 62%, Na 26%"}, {"frequency_cm-1": 236, "symmetry": "Bg", "relative_intensity": null, "raman_active": true, "kinetic_energy": "O 65%, S 18%", "motion": "shifts SO₄ groups"}, {"frequency_cm-1": 239, "symmetry": "Ag", "relative_intensity": null, "raman_active": true, "kinetic_energy": "O 79%, S 18%", "motion": "stretches Tm–O"}, {"frequency_cm-1": 246, "symmetry": "Bu (⊥ b)", "relative_intensity": 8, "raman_active": false, "kinetic_energy": "O 64%, Tm 18%, S 17%"}, {"frequency_cm-1": 263, "symmetry": "Bu (⊥ b)", "relative_intensity": 3, "raman_active": false, "kinetic_energy": "O 76%", "motion": "turns SO₄ groups"}, {"frequency_cm-1": 271, "symmetry": "Ag", "relative_intensity": null, "raman_active": true, "kinetic_energy": "O 46%, Tm 35%, S 17%"}, {"frequency_cm-1": 307, "symmetry": "Au (∥ b)", "relative_intensity": 3, "raman_active": false, "kinetic_energy": "O 54%, Na 37%"}, {"frequency_cm-1": 310, "symmetry": "Bg", "relative_intensity": null, "raman_active": true, "kinetic_energy": "O 50%, Na 43%"}, {"frequency_cm-1": 405, "symmetry": "Bg", "relative_intensity": null, "raman_active": true, "kinetic_energy": "O 100%", "motion": "bends SO₄ groups"}, {"frequency_cm-1": 408, "symmetry": "Bg", "relative_intensity": null, "raman_active": true, "kinetic_energy": "O 100%", "motion": "bends SO₄ groups"}, {"frequency_cm-1": 409, "symmetry": "Au (∥ b)", "relative_intensity": 0, "raman_active": false, "kinetic_energy": "O 100%", "motion": "bends SO₄ groups"}, {"frequency_cm-1": 426, "symmetry": "Au (∥ b)", "relative_intensity": 0, "raman_active": false, "kinetic_energy": "O 100%", "motion": "bends SO₄ groups"}, {"frequency_cm-1": 470, "symmetry": "Ag", "relative_intensity": null, "raman_active": true, "kinetic_energy": "O 99%", "motion": "bends SO₄ groups"}, {"frequency_cm-1": 490, "symmetry": "Bu (⊥ b)", "relative_intensity": 1, "raman_active": false, "kinetic_energy": "O 98%", "motion": "bends SO₄ groups"}, {"frequency_cm-1": 511, "symmetry": "Ag", "relative_intensity": null, "raman_active": true, "kinetic_energy": "O 99%", "motion": "bends SO₄ groups"}, {"frequency_cm-1": 520, "symmetry": "Bu (⊥ b)", "relative_intensity": 3, "raman_active": false, "kinetic_energy": "O 99%", "motion": "bends SO₄ groups"}, {"frequency_cm-1": 578, "symmetry": "Au (∥ b)", "relative_intensity": 6, "raman_active": false, "kinetic_energy": "O 71%, S 29%", "motion": "bends SO₄ groups"}, {"frequency_cm-1": 596, "symmetry": "Bu (⊥ b)", "relative_intensity": 9, "raman_active": false, "kinetic_energy": "O 75%, S 24%", "motion": "bends SO₄ groups"}, {"frequency_cm-1": 596, "symmetry": "Au (∥ b)", "relative_intensity": 2, "raman_active": false, "kinetic_energy": "O 78%, S 22%", "motion": "bends SO₄ groups"}, {"frequency_cm-1": 596, "symmetry": "Ag", "relative_intensity": null, "raman_active": true, "kinetic_energy": "O 77%, S 23%", "motion": "bends SO₄ groups"}, {"frequency_cm-1": 597, "symmetry": "Bu (⊥ b)", "relative_intensity": 3, "raman_active": false, "kinetic_energy": "O 76%, S 24%", "motion": "bends SO₄ groups"}, {"frequency_cm-1": 599, "symmetry": "Ag", "relative_intensity": null, "raman_active": true, "kinetic_energy": "O 75%, S 25%", "motion": "bends SO₄ groups"}, {"frequency_cm-1": 606, "symmetry": "Bg", "relative_intensity": null, "raman_active": true, "kinetic_energy": "O 78%, S 21%", "motion": "bends SO₄ groups"}, {"frequency_cm-1": 617, "symmetry": "Bg", "relative_intensity": null, "raman_active": true, "kinetic_energy": "O 79%, S 20%", "motion": "bends SO₄ groups"}, {"frequency_cm-1": 660, "symmetry": "Bu (⊥ b)", "relative_intensity": 13, "raman_active": false, "kinetic_energy": "O 75%, S 24%", "motion": "bends SO₄ groups"}, {"frequency_cm-1": 662, "symmetry": "Ag", "relative_intensity": null, "raman_active": true, "kinetic_energy": "O 74%, S 26%", "motion": "bends SO₄ groups"}, {"frequency_cm-1": 681, "symmetry": "Bu (⊥ b)", "relative_intensity": 11, "raman_active": false, "kinetic_energy": "O 76%, S 24%", "motion": "bends SO₄ groups"}, {"frequency_cm-1": 693, "symmetry": "Ag", "relative_intensity": null, "raman_active": true, "kinetic_energy": "O 77%, S 22%", "motion": "bends SO₄ groups"}, {"frequency_cm-1": 1007, "symmetry": "Bu (⊥ b)", "relative_intensity": 7, "raman_active": false, "kinetic_energy": "O 99%", "motion": "stretches S–O symmetrically"}, {"frequency_cm-1": 1007, "symmetry": "Ag", "relative_intensity": null, "raman_active": true, "kinetic_energy": "O 97%", "motion": "stretches S–O symmetrically"}, {"frequency_cm-1": 1014, "symmetry": "Ag", "relative_intensity": null, "raman_active": true, "kinetic_energy": "O 92%", "motion": "stretches S–O"}, {"frequency_cm-1": 1015, "symmetry": "Bu (⊥ b)", "relative_intensity": 6, "raman_active": false, "kinetic_energy": "O 96%", "motion": "stretches S–O symmetrically"}, {"frequency_cm-1": 1068, "symmetry": "Ag", "relative_intensity": null, "raman_active": true, "kinetic_energy": "O 65%, S 35%", "motion": "stretches S–O antisymmetrically"}, {"frequency_cm-1": 1069, "symmetry": "Au (∥ b)", "relative_intensity": 71, "raman_active": false, "kinetic_energy": "O 59%, S 41%", "motion": "stretches S–O antisymmetrically"}, {"frequency_cm-1": 1082, "symmetry": "Bg", "relative_intensity": null, "raman_active": true, "kinetic_energy": "O 57%, S 43%", "motion": "stretches S–O antisymmetrically"}, {"frequency_cm-1": 1086, "symmetry": "Ag", "relative_intensity": null, "raman_active": true, "kinetic_energy": "O 59%, S 41%", "motion": "stretches S–O antisymmetrically"}, {"frequency_cm-1": 1087, "symmetry": "Bu (⊥ b)", "relative_intensity": 15, "raman_active": false, "kinetic_energy": "O 59%, S 41%", "motion": "stretches S–O antisymmetrically"}, {"frequency_cm-1": 1092, "symmetry": "Bu (⊥ b)", "relative_intensity": 100, "raman_active": false, "kinetic_energy": "O 59%, S 41%", "motion": "stretches S–O antisymmetrically"}, {"frequency_cm-1": 1136, "symmetry": "Ag", "relative_intensity": null, "raman_active": true, "kinetic_energy": "O 60%, S 40%", "motion": "stretches S–O antisymmetrically"}, {"frequency_cm-1": 1146, "symmetry": "Au (∥ b)", "relative_intensity": 61, "raman_active": false, "kinetic_energy": "O 58%, S 42%", "motion": "stretches S–O antisymmetrically"}, {"frequency_cm-1": 1166, "symmetry": "Bg", "relative_intensity": null, "raman_active": true, "kinetic_energy": "O 56%, S 44%", "motion": "stretches S–O antisymmetrically"}, {"frequency_cm-1": 1183, "symmetry": "Bu (⊥ b)", "relative_intensity": 89, "raman_active": false, "kinetic_energy": "O 59%, S 41%", "motion": "stretches S–O antisymmetrically"}, {"frequency_cm-1": 1238, "symmetry": "Ag", "relative_intensity": null, "raman_active": true, "kinetic_energy": "O 56%, S 44%", "motion": "stretches S–O antisymmetrically"}, {"frequency_cm-1": 1291, "symmetry": "Bu (⊥ b)", "relative_intensity": 16, "raman_active": false, "kinetic_energy": "O 55%, S 45%", "motion": "stretches S–O antisymmetrically"}]}, "ground_state": {"method": "r²SCAN", "program": "our DFT code", "energy_above_hull_meV_per_atom": 0, "magnetic_order_without_4f_moments": "none"}, "notes_on_the_results": {"notes": ["The second strongest line, at 1183 cm⁻¹, is 89% as strong as the strongest, so a small error could make them change places.", "The Born charges, as means over directions and each element's atoms, are 1.18 for Na, 3.82 for Tm, 3.62 for S and −1.53 for O. A line's dipole needn't follow from the mean Born charges, since their principal values run from 2.78 to 4.27 for S and from −3.08 to −0.77 for O.", "The remaining notes are on the crystal's structure and ground state.", "An estimate puts this formula's other structure higher. It rests on a stored DFT result in VASP's r²SCAN, shifted by a fit to the scale of our DFT code's r²SCAN. Only the shift depends on a structure that a learned potential relaxed."]}, "run_times": {"this_property": ["Our DFT code, r²SCAN DFPT Γ-point phonons, permittivity and Born charges with their ground state (24 atoms, 30 k-points): 9.6 min on 16 vCPUs (Intel Xeon)."]}}